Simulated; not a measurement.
{"material": "amorphous SiO₂/largely crystalline HfO₂ with an oxide layer of Al, at 3.6×10¹⁴ cations/cm²", "family": "thinner and thicker dipole layers between amorphous silica and largely crystalline hafnia", "design": {"dopant": "Al", "codopant": null, "share": 50, "cations": 4}, "added_cations_1e14_per_cm2": {"Al": 3.63}, "method": "Learned potentials made this structure. NEP89 quenched the two films, and PET-MAD relaxed them, and then, with every mass set to 25 u, melted the middle of the stack at 5000 K, held it at 3200 K for 4.5 ps, cooled it to 1400 K in 9 ps and then to 100 K, and relaxed it. r²SCAN at 500 eV (PAW, Γ point, dipole correction) then relaxed it for up to 12 steps, towards 0.12 eV/Å. Atoms tagged 0 stayed where the potentials put them, and those tagged 2 moved as one body. The undoped stacks' and crystalline oxides' values were calculated beforehand in the DFT code, with the same PAW files. A threshold shift is the vacuum step of a blank, which is the same stack with a layer of HfO₂, less this stack's. The blank's layer has as many cations as this one. What HSE06 adds to the blank is taken from a blank with eight. No cell was tested for whether bonds still join the silica to the hafnia.", "check_against_measurements": "At this dose the method failed its check. With La, Al and Y, mean shifts from the blank were 0.165 V off, where predicting no shift gives 0.166, though the three came out in the measured order. From the stack with no layer, which wasn't the check's zero, they were 0.05 V off. The measured values were interpolated or scaled from other doses, and the other elements and quantities are unchecked at this one. Measured with Al alone, in other stacks: +40 mV for each 10¹⁴/cm² (Suarez-Segovia et al., IEEE Electron Device Letters), and +0.12 V for 0.56 nm of its oxide (Zheng et al., IEEE Transactions on Electron Devices, 2022).", "limits": "There is no silicon channel, gate metal or fixed charge, and the layer was put at the interface by hand. The potentials have no explicit long-range electrostatics. PET-MAD's energies favour large dipoles more than r²SCAN's do, so it probably exaggerates differences between layers. The slab's free faces can set its gap. The melt's height is fixed by an assumed volume for each oxide, which the added thickness mostly repeats.", "note": "This is one small glass. Its step scatters from glass to glass by 0.6 to 1.2 V, depending on the layer, so only the mean of many is a prediction. A state's shares are as the DFT code divides it among the atoms, and another division would give other shares.", "zero_of_the_shifts": "The blank only adds HfO₂ to HfO₂, which should shift nothing, yet its vacuum step lies 0.21 ± 0.05 V from that of the stack with no layer, for an unknown cause. So the zero of these shifts is unsure by about that much, and those from the blank were mostly more negative than the measured ones.", "threshold_shift_of_all_cells_V": {"mean": 0.254, "standard_error": 0.081, "cells": 128, "mean_from_the_stack_with_no_layer": 0.468}, "r2SCAN": {"vacuum_step_hafnia_less_silica_eV": -1.952, "slab_gap_eV": 3.47, "highest_filled_state_shares": {"Si": 0.02, "O": 0.96, "Hf": 0.01, "Al": 0.02}, "lowest_empty_state_shares": {"Si": 0.0, "O": 0.39, "Hf": 0.61, "Al": 0.0}, "threshold_shift_V": 1.02, "largest_force_left_eV_per_angstrom": 0.072, "dopants": {"Al": {"effective_coordination_number": 3.92, "oxygen_bond_angstrom": 1.749, "share_of_its_oxygens_on_Si": 0.5, "share_of_its_oxygens_on_Hf": 0.69}}, "Si_O_Si_bridges": 41, "oxygens_on_one_Si": 14, "O_O_bonds": 0}, "structure_from_the_learned_potentials": {"cell_angstrom": [10.5, 10.5, 27.0], "elements": "Si O Si O O Si Si O Si O O O O Si O Si O O O O Si O Si O O Si Si Si O O O O Si O O Si O O O Si O O O Si O Si O O O O O O O Si Si O O O O O O O Si Si Si O Si O O Si O O O Hf O O O Hf Hf O Hf O O O O O O O O O O Hf O O O Hf O O O Hf O O O O O Hf O O O Hf O Hf O Hf Hf O Hf O O O O O Hf Hf O Hf Hf O O O Hf O Hf Hf O O Hf O O O Hf O Hf Hf O Al Al Al O O Al O O O", "tags": "0000110001101111111110100001111010101101010011010100110011100000000011001221112122121221222111111121221122212212212212111222111122122112212221111111111111", "positions_angstrom": [[4.75, 7.036, 8.427], [2.42, 5.132, 5.681], [0.911, 1.338, 5.946], [9.968, 1.146, 5.177], [6.708, 2.416, 11.953], [7.271, 5.568, 9.077], [4.015, 5.354, 6.059], [6.361, 6.863, 8.637], [9.177, 10.267, 5.61], [10.265, 8.104, 9.683], [4.129, 1.387, 11.804], [8.077, 5.046, 7.78], [8.326, 10.142, 15.342], [3.627, 0.63, 10.527], [6.461, 4.272, 9.741], [0.305, 8.44, 11.203], [2.796, 4.574, 10.346], [9.459, 0.316, 13.323], [4.536, 0.788, 9.18], [2.194, 8.767, 9.054], [1.627, 4.755, 9.23], [4.184, 5.686, 7.668], [2.981, 8.273, 10.402], [8.884, 2.545, 7.892], [4.571, 6.675, 5.271], [6.017, 2.934, 6.034], [1.333, 4.062, 6.275], [7.083, 2.943, 10.439], [1.75, 7.681, 11.31], [5.361, 6.641, 14.274], [3.683, 9.573, 10.981], [9.097, 10.41, 7.25], [9.401, 4.893, 10.947], [2.568, 8.235, 5.29], [2.126, 1.172, 10.127], [8.727, 3.839, 6.919], [0.677, 9.988, 11.438], [6.99, 1.574, 9.551], [7.56, 3.459, 5.829], [7.946, 3.792, 17.096], [10.188, 4.301, 6.282], [6.654, 9.106, 13.101], [1.618, 2.688, 5.44], [0.97, 7.788, 8.643], [1.484, 6.27, 8.685], [0.659, 0.924, 10.741], [4.386, 8.223, 7.367], [0.236, 2.064, 11.81], [6.209, 0.022, 7.286], [9.904, 0.86, 9.691], [0.701, 8.116, 7.108], [10.209, 9.089, 5.09], [0.209, 4.546, 10.049], [3.211, 4.682, 11.971], [6.171, 10.5, 5.656], [0.667, 1.459, 7.546], [8.394, 5.925, 10.187], [3.413, 6.219, 12.454], [4.106, 7.222, 9.888], [5.818, 1.536, 5.195], [7.659, 10.104, 5.08], [1.819, 3.884, 7.796], [4.148, 8.184, 5.744], [5.887, 1.155, 8.396], [1.2, 8.951, 5.804], [4.926, 4.071, 5.642], [9.696, 1.158, 8.136], [5.078, 9.391, 5.155], [6.97, 4.595, 18.159], [3.783, 6.864, 13.89], [1.77, 10.483, 5.816], [5.759, 2.565, 7.605], [9.922, 3.33, 13.954], [4.334, 2.419, 21.496], [0.333, 9.423, 19.907], [3.406, 8.293, 17.373], [1.529, 1.442, 14.178], [5.164, 9.283, 17.69], [7.0, 7.669, 20.393], [9.698, 8.063, 12.278], [4.336, 5.918, 21.494], [3.19, 0.67, 21.917], [1.602, 0.712, 18.318], [5.633, 7.667, 21.865], [8.644, 7.447, 14.901], [0.336, 5.921, 19.907], [5.584, 9.422, 19.909], [8.942, 7.224, 17.856], [0.381, 4.169, 21.862], [8.11, 2.419, 20.104], [8.112, 5.919, 20.102], [9.444, 5.482, 14.553], [6.424, 7.6, 18.115], [4.395, 5.545, 17.322], [4.916, 1.678, 14.456], [2.674, 6.214, 16.954], [8.611, 3.389, 10.934], [2.452, 2.61, 16.509], [8.44, 4.169, 21.915], [10.218, 5.811, 17.926], [5.581, 2.42, 19.908], [3.192, 7.67, 21.916], [9.436, 3.886, 17.839], [1.295, 7.335, 18.165], [0.33, 2.418, 19.904], [9.585, 2.418, 21.492], [3.189, 4.17, 21.92], [3.813, 8.514, 13.895], [5.631, 4.168, 21.865], [9.588, 9.418, 21.495], [10.157, 9.368, 16.769], [9.585, 5.918, 21.492], [0.384, 0.67, 21.864], [3.179, 1.206, 15.43], [1.749, 4.169, 20.391], [2.862, 9.42, 20.105], [8.685, 2.152, 12.89], [5.584, 5.919, 19.908], [6.086, 8.977, 15.834], [0.305, 5.722, 15.989], [8.107, 4.673, 15.735], [8.442, 0.671, 21.92], [4.336, 9.419, 21.494], [6.999, 0.669, 20.394], [2.756, 6.343, 15.046], [1.458, 9.334, 17.604], [8.111, 8.666, 16.806], [10.159, 1.783, 16.405], [2.859, 2.42, 20.106], [2.863, 5.918, 20.105], [10.464, 0.346, 15.215], [5.632, 0.671, 21.866], [1.748, 0.668, 20.39], [6.611, 0.922, 15.816], [4.621, 0.49, 16.776], [8.111, 9.42, 20.111], [1.75, 7.669, 20.391], [1.866, 10.124, 15.817], [8.442, 7.666, 21.919], [0.383, 7.67, 21.863], [6.998, 4.169, 20.391], [1.555, 4.512, 18.179], [8.484, 8.971, 13.544], [0.871, 2.585, 17.711], [7.259, 2.361, 16.958], [5.83, 5.926, 18.114], [5.099, 2.374, 12.796], [0.991, 2.809, 13.229], [9.51, 5.352, 12.48], [7.497, 1.928, 14.349], [5.538, 8.391, 14.233], [4.577, 3.952, 12.364], [1.999, 4.088, 12.848], [7.085, 10.246, 17.728]]}, "structure_after_r2SCAN": {"cell_angstrom": [10.5, 10.5, 27.0], "elements": "Si O Si O O Si Si O Si O O O O Si O Si O O O O Si O Si O O Si Si Si O O O O Si O O Si O O O Si O O O Si O Si O O O O O O O Si Si O O O O O O O Si Si Si O Si O O Si O O O Hf O O O Hf Hf O Hf O O O O O O O O O O Hf O O O Hf O O O Hf O O O O O Hf O O O Hf O Hf O Hf Hf O Hf O O O O O Hf Hf O Hf Hf O O O Hf O Hf Hf O O Hf O O O Hf O Hf Hf O Al Al Al O O Al O O O", "tags": "0000110001101111111110100001111010101101010011010100110011100000000011001221112122121221222111111121221122212212212212111222111122122112212221111111111111", "positions_angstrom": [[4.75, 7.036, 8.427], [2.42, 5.132, 5.681], [0.911, 1.338, 5.946], [9.968, 1.146, 5.177], [6.71, 2.37, 11.92], [7.27, 5.568, 9.075], [4.015, 5.354, 6.059], [6.361, 6.863, 8.637], [9.177, 10.267, 5.61], [10.264, 8.082, 9.685], [4.088, 1.408, 11.765], [8.077, 5.046, 7.78], [8.327, 10.0, 15.28], [3.608, 0.62, 10.497], [6.462, 4.266, 9.735], [0.318, 8.402, 11.2], [2.798, 4.51, 10.33], [9.418, 0.215, 13.244], [4.534, 0.778, 9.169], [2.189, 8.773, 9.057], [1.635, 4.743, 9.219], [4.184, 5.686, 7.668], [2.983, 8.272, 10.397], [8.884, 2.545, 7.892], [4.571, 6.675, 5.271], [6.017, 2.934, 6.034], [1.333, 4.062, 6.275], [7.084, 2.934, 10.42], [1.766, 7.659, 11.305], [5.336, 6.511, 14.201], [3.677, 9.573, 10.983], [9.097, 10.41, 7.25], [9.413, 4.859, 10.913], [2.568, 8.235, 5.29], [2.105, 1.139, 10.086], [8.727, 3.839, 6.919], [0.686, 9.949, 11.423], [6.998, 1.563, 9.537], [7.56, 3.459, 5.829], [7.964, 3.6, 17.009], [10.188, 4.301, 6.282], [6.633, 8.969, 12.991], [1.618, 2.688, 5.44], [0.97, 7.788, 8.643], [1.502, 6.271, 8.705], [0.649, 0.879, 10.717], [4.386, 8.223, 7.367], [0.22, 2.011, 11.787], [6.209, 0.022, 7.286], [9.885, 0.825, 9.686], [0.701, 8.116, 7.108], [10.209, 9.089, 5.09], [0.206, 4.508, 10.005], [3.22, 4.587, 11.945], [6.171, 10.5, 5.656], [0.667, 1.459, 7.546], [8.398, 5.907, 10.188], [3.364, 6.132, 12.41], [4.108, 7.228, 9.885], [5.818, 1.536, 5.195], [7.659, 10.104, 5.08], [1.819, 3.884, 7.796], [4.148, 8.184, 5.744], [5.887, 1.155, 8.396], [1.2, 8.951, 5.804], [4.926, 4.071, 5.642], [9.696, 1.158, 8.136], [5.078, 9.391, 5.155], [6.978, 4.379, 18.078], [3.76, 6.759, 13.839], [1.77, 10.483, 5.816], [5.759, 2.565, 7.605], [9.905, 3.248, 13.916], [4.339, 2.2, 21.388], [0.339, 9.204, 19.8], [3.422, 8.083, 17.291], [1.502, 1.301, 14.112], [5.174, 9.085, 17.587], [7.005, 7.45, 20.285], [9.741, 7.996, 12.291], [4.342, 5.699, 21.387], [3.196, 0.451, 21.81], [1.607, 0.498, 18.216], [5.638, 7.448, 21.757], [8.592, 7.326, 14.849], [0.341, 5.702, 19.799], [5.589, 9.202, 19.801], [8.964, 7.054, 17.8], [0.386, 3.95, 21.754], [8.115, 2.2, 19.996], [8.117, 5.7, 19.994], [9.424, 5.365, 14.49], [6.426, 7.382, 17.997], [4.402, 5.319, 17.234], [4.917, 1.541, 14.387], [2.689, 6.01, 16.888], [8.612, 3.368, 10.914], [2.468, 2.4, 16.424], [8.445, 3.95, 21.807], [10.22, 5.625, 17.829], [5.586, 2.201, 19.801], [3.197, 7.451, 21.809], [9.45, 3.694, 17.748], [1.301, 7.132, 18.077], [0.336, 2.199, 19.797], [9.591, 2.199, 21.384], [3.195, 3.951, 21.812], [3.809, 8.408, 13.837], [5.637, 3.949, 21.757], [9.593, 9.199, 21.388], [10.168, 9.176, 16.66], [9.59, 5.699, 21.385], [0.389, 0.451, 21.756], [3.185, 1.009, 15.326], [1.754, 3.95, 20.284], [2.867, 9.201, 19.997], [8.672, 2.056, 12.846], [5.589, 5.7, 19.8], [6.1, 8.817, 15.734], [0.296, 5.575, 15.894], [8.092, 4.52, 15.674], [8.447, 0.452, 21.812], [4.341, 9.2, 21.386], [7.004, 0.45, 20.286], [2.744, 6.223, 14.992], [1.468, 9.129, 17.491], [8.133, 8.475, 16.719], [10.181, 1.595, 16.301], [2.864, 2.201, 19.999], [2.868, 5.699, 19.997], [10.477, 0.164, 15.118], [5.637, 0.452, 21.759], [1.754, 0.45, 20.282], [6.612, 0.757, 15.737], [4.611, 0.285, 16.679], [8.116, 9.201, 20.004], [1.756, 7.45, 20.283], [1.878, 9.924, 15.71], [8.447, 7.447, 21.811], [0.388, 7.452, 21.756], [7.003, 3.95, 20.283], [1.564, 4.313, 18.073], [8.445, 8.866, 13.486], [0.889, 2.377, 17.614], [7.309, 2.155, 16.895], [5.843, 5.707, 18.004], [5.111, 2.323, 12.768], [0.981, 2.715, 13.212], [9.57, 5.311, 12.443], [7.476, 1.798, 14.292], [5.535, 8.253, 14.137], [4.615, 3.917, 12.352], [2.043, 3.948, 12.838], [7.078, 10.052, 17.659]]}, "run_times": ["melt and quench of 2 cells with the learned potential PET-MAD, 64 runs (154 atoms): 1,910 to 7,190 s each on 4 vCPUs (AMD EPYC, Intel Xeon).", "r²SCAN relaxation, 128 runs (154 atoms): 103 to 840 s each on 16 vCPUs (AMD EPYC, Intel Xeon).", "HSE06 single point, 4 runs (154 atoms): 361 to 595 s each on 16 vCPUs (AMD EPYC)."]}